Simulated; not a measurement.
{"film": "amorphous SiO₂ of ordinary density, built by bond switching", "gas": "NH₃", "bond": "Si–O", "reaction": "Si–O + NH₃ → Si–NH₂ + H–O", "method": "Plane-wave PAW DFT in VASP 6.6.1, at Γ, in fixed periodic cells with one molecule and no spin. The learned potential PET-MAD, with D3(BJ), proposed paths from each bond's roomiest sides, chose the bonds that DFT repeats, and chose the optimiser's steps. r²SCAN+rVV10 converged every minimum and saddle on its own forces at 400 eV, and relaxed down both sides of each saddle. Vibrations, and the energies that an outcome or a doubt quotes, are also at those settings. The other energies are single points at those structures, at 600 eV and with harder PAW datasets for most non-metals, in r²SCAN+rVV10, r²SCAN, rev-vdW-DF2 and PBE0-D3(BJ), of which the last three may prefer other structures. The top and the products were also tried as a triplet and with opposed spins, in r²SCAN+rVV10.", "cells": "The film is modelled by 5 periodic cells, with no surface, which were chosen from 12 for a low energy and a wide gap. Each was built from chosen groups, with no dangling bond, by Wooten, Winer and Weaire's bond switching on our own rough springs, at a chosen 2.2 g/cm³, so its chemistry is assumed, and a deposited film has more defects. The learned potential PET-MAD-S 1.6 then relaxed each, with or without a brief anneal, and kept whichever of 50 or more local disturbances lowered it, and r²SCAN+rVV10 relaxed it to zero stress. This record uses 3 of them, with their atoms relaxed again in VASP.", "atoms_in_a_cell": {"Si": 36, "O": 72}, "check_against_measurements": "These reactions missed our check against the literature, which is thin, and covers only H₂O and H₂ at Si–O, Ge–O, Si–Si and Si–N. With zero-point energies, r²SCAN+rVV10's lowest energies of reaction were 0.5 to 1.6 eV under four measured enthalpies, in silica, a sodium silicate and amorphous silicon, with one sign right. That mean error of 1.1 eV, or 530% of their size, misses both our first mark of 35% and the looser 0.3 eV that replaced it. Looking afterwards, we found each measured value between our lowest and typical ones, so these quickly made cells' most strained bonds are probably weaker than those that such measurements see. Only two of three measured orders were right, as H₂ came out harder to free from silicon than from its nitride. Two barriers met their mark of 25% on average, which says little: H₂'s release from silicon was 36% too high, and SiO₂'s typical barrier for H₂O matched a value that a model only extrapolates from the growth of cracks.", "known_errors": "In 14 such reactions of small molecules, all four functionals put the top too low against CCSD(T), by 0.16 to 0.23 eV on average (12 to 18%). So their agreement doesn't bound the error, and a rate may be 10³ to 10⁴ times too high at 25 °C, though tunnelling would raise the true one. Their energies of reaction were 0.03 to 0.05 eV off (4 to 8%). At 26 bonds in films, none of them a sulphide or selenide, our second DFT code agreed in r²SCAN+rVV10 to about 0.01 eV (1 to 2%). So did a 2×2×2 mesh, but for In₂O₃ and silicon's Si–Si, where it was 0.05 to 0.08 eV higher (3 to 13%). The search can miss the molecule's lowest pose near a bond, which leaves a barrier too low. The rest is by the learned potential. In a cell twice as wide, tops moved by 0.05 eV on average (3%) and products by 0.08 eV (13%), mostly down. The choice of random bonds leaves a typical value unsure by about 0.2 eV (11% of a top, and 27% of an energy of reaction), and a lowest value depends on these cells' few most strained bonds. In eight cases of silicon's compounds with no metal, a search with twice the effort moved no lowest or median top or energy of reaction by over 0.07 eV (7% of their mean size).", "definitions": "The molecule H–Y splits across one of the film's bonds M–X, to give M–Y and X–H. Here M is Si, X is O, and Y is the molecule's N. Energies over the free gas include the strain of making room in a cell of fixed volume, which a surface would spare, and which can outweigh the bonds' own energies in a dense film or for a large molecule. The molecule reacts alone, inside the film. A second molecule, a surface, a charge or a radical can lower the barrier greatly. Other reactions, as where H goes to an atom that isn't bonded to M, weren't searched, and may be easier or end lower. These products too may lie lower once they have moved further apart. The top is the path's highest saddle, and the barrier counts from the lowest minimum found before it, which is usually the intact molecule near the bond or bound to M. Its way through the film to that minimum isn't included, and may be the slower step. The potential also proposed other forms of the molecule and of the products near the path's two ends, and the ways between those and the path weren't followed. The energy of reaction is that of the products' lowest form found. Where the film relaxed lower once the gas was taken away, energies count from that. Rates are for one bond, by harmonic transition-state theory, with no tunnelling or back reaction. Only the molecule, M, X and X's own H vibrate, none more softly than 60 cm⁻¹. A prefactor goes with the barrier as given, and so holds the zero-point term. The rate at 1 bar is the rate once there times the chance that a molecule is there, in equilibrium with an ideal gas, and free energies have each gas at 1 bar. The film needn't last at these temperatures.", "search": "The cells have 432 such bonds. The potential searched 24 at random, and 24 more whose tops or products were their cell's lowest in a quicker look at the rest. At the random ones it found a saddle at 23 and products that didn't last at 1. Those counts aren't DFT's.", "summary_eV": {"the lowest top over the free gas": {"r²SCAN+rVV10": 0.49, "r²SCAN": 0.72, "rev-vdW-DF2": 0.42, "PBE0-D3(BJ)": 0.52}, "the barrier at the bond with the lowest top": {"r²SCAN+rVV10": 1.04, "r²SCAN": 1.05, "rev-vdW-DF2": 0.95, "PBE0-D3(BJ)": 1.05}, "the lowest energy of reaction": {"r²SCAN+rVV10": -0.44, "r²SCAN": -0.22, "rev-vdW-DF2": -0.25, "PBE0-D3(BJ)": -0.46}, "a typical top over the free gas": {"r²SCAN+rVV10": 1.85, "r²SCAN": 2.11, "rev-vdW-DF2": 1.8, "PBE0-D3(BJ)": 1.88, "note": "It's over 3 bonds. M and X stay bonded at 1 of them."}, "a typical barrier": {"r²SCAN+rVV10": 2.07, "r²SCAN": 2.08, "rev-vdW-DF2": 1.9, "PBE0-D3(BJ)": 2.05, "note": "It's over 3 bonds. M and X stay bonded at 1 of them."}, "a typical energy of reaction": {"r²SCAN+rVV10": 1.18, "r²SCAN": 1.44, "rev-vdW-DF2": 1.19, "PBE0-D3(BJ)": 1.19, "note": "It's over 3 bonds. M and X stay bonded at 1 of them."}}, "methods_agree_on": {"the sign of the lowest energy of reaction": true, "the sign of a typical energy of reaction": true, "the order of the bonds' tops": true, "the order of their energies of reaction": true}, "bonds": [{"cell": 2, "atoms_M_and_X": [2, 68], "chosen_for": "a low top", "outcome": "The path has one saddle. The barrier counts from another minimum of the molecule's, which lies 0.32 eV under the path's start. The molecule rests on another atom than M, and the barrier includes its move from there, where it may split more easily.", "over_the_free_gas_and_the_bare_film_eV": {"before the top": {"r²SCAN+rVV10": -0.57, "r²SCAN": -0.35, "rev-vdW-DF2": -0.55, "PBE0-D3(BJ)": -0.55}, "top": {"r²SCAN+rVV10": 0.54, "r²SCAN": 0.78, "rev-vdW-DF2": 0.61, "PBE0-D3(BJ)": 0.57}, "products": {"r²SCAN+rVV10": -0.05, "r²SCAN": 0.17, "rev-vdW-DF2": 0.14, "PBE0-D3(BJ)": -0.06}}, "barrier_eV": {"r²SCAN+rVV10": 1.1, "r²SCAN": 1.13, "rev-vdW-DF2": 1.16, "PBE0-D3(BJ)": 1.12}, "r²SCAN+rVV10": {"zero-point_energies_to_add_eV": {"before the top": 0.15, "top": 0.06, "products": 0.08}, "top's_imaginary_wavenumber_with_the_rest_of_the_film_held_per_cm": 221, "bare_film": {"M's_neighbours_Å": "O 1.59, O 1.61, O 1.63, O 1.64", "X's_neighbours_Å": "Si 1.63, Si 1.63", "angles_at_X_from_M_degrees": [133], "distances_Å": {"M–X": 1.63}, "Bader_charges": {"M": 3.26, "X": -1.63}, "gap_at_Γ_eV": {"r²SCAN+rVV10": 6.28, "PBE0-D3(BJ)": 8.31}}, "before the top": {"distances_Å": {"M–X": 1.64, "M–Y": 5.15, "Y–H": 1.02, "X–H": 4.31}, "Bader_charges": {"M": 3.26, "X": -1.63, "Y": -1.27, "H": 0.44}, "Y's_neighbours_Å": "H 1.02, H 1.02, H 1.02, Si 2.09", "other_bonds_changed": {"made": {"Si–N(Y)": 1}}, "gap_at_Γ_eV": {"r²SCAN+rVV10": 5.85, "PBE0-D3(BJ)": 7.87}}, "top": {"distances_Å": {"M–X": 2.38, "M–Y": 1.82, "Y–H": 1.12, "X–H": 1.42}, "Bader_charges": {"M": 3.22, "X": -1.53, "Y": -1.54, "H": 0.58}, "gap_at_Γ_eV": {"r²SCAN+rVV10": 5.2, "PBE0-D3(BJ)": 7.17}}, "products": {"distances_Å": {"M–X": 3.4, "M–Y": 1.68, "Y–H": 2.51, "X–H": 0.97}, "Bader_charges": {"M": 3.22, "X": -1.48, "Y": -1.64, "H": 0.67}, "Y's_neighbours_Å": "H 1.01, H 1.01, Si 1.68", "gap_at_Γ_eV": {"r²SCAN+rVV10": 5.08, "PBE0-D3(BJ)": 7.01}}, "atoms_about_M_at_the_top_Å": "Si(M) 0.00 0.00 0.00; O 1.17 1.10 -0.10; O 0.04 -0.40 1.58; O -1.57 0.36 -0.26; N(Y) 0.66 -1.48 -0.82; H(H) 0.77 -0.92 -1.78; O(X) 0.22 0.25 -2.36; H 1.52 -1.87 -0.43; H 0.00 -2.24 -0.99; Si 1.26 2.67 -0.45; O 0.18 -2.99 1.62; Si -0.95 -0.12 -3.34; O -2.37 0.49 -2.79; O 1.10 3.01 -2.01; O -1.12 -1.75 -3.46; O -0.75 0.52 -4.82", "rates": {"25 °C": {"log10_prefactor_per_s": 14.0, "log10_rate_once_there_per_s": -4.6, "log10_rate_at_1_bar_per_s": -5.2, "its_range_over_the_methods": [-9.1, -5.2], "free_energy_of_reaction_eV": 0.48}, "400 °C": {"log10_prefactor_per_s": 13.2, "log10_rate_once_there_per_s": 4.9, "log10_rate_at_1_bar_per_s": 0.2, "its_range_over_the_methods": [-1.5, 0.2], "free_energy_of_reaction_eV": 1.06}, "900 °C": {"log10_prefactor_per_s": 12.9, "log10_rate_once_there_per_s": 8.2, "log10_rate_at_1_bar_per_s": 2.2, "its_range_over_the_methods": [1.2, 2.2], "free_energy_of_reaction_eV": 1.78}}}}, {"cell": 2, "atoms_M_and_X": [11, 76], "chosen_for": "being typical", "outcome": "The path has one saddle. The barrier counts from another minimum of the molecule's, which lies 0.27 eV under the path's start. The molecule rests on another atom than M, and the barrier includes its move from there, where it may split more easily. The products' lowest form is 0.15 eV under the path's own end.", "over_the_free_gas_and_the_bare_film_eV": {"before the top": {"r²SCAN+rVV10": -0.11, "r²SCAN": 0.15, "rev-vdW-DF2": 0.0, "PBE0-D3(BJ)": -0.09}, "top": {"r²SCAN+rVV10": 1.83, "r²SCAN": 2.09, "rev-vdW-DF2": 1.83, "PBE0-D3(BJ)": 1.85}, "products": {"r²SCAN+rVV10": 0.95, "r²SCAN": 1.2, "rev-vdW-DF2": 0.98, "PBE0-D3(BJ)": 0.91}}, "barrier_eV": {"r²SCAN+rVV10": 1.93, "r²SCAN": 1.94, "rev-vdW-DF2": 1.83, "PBE0-D3(BJ)": 1.94}, "r²SCAN+rVV10": {"zero-point_energies_to_add_eV": {"before the top": 0.17, "top": 0.01, "products": 0.13}, "top's_imaginary_wavenumber_with_the_rest_of_the_film_held_per_cm": 481, "bare_film": {"M's_neighbours_Å": "O 1.61, O 1.61, O 1.62, O 1.63", "X's_neighbours_Å": "Si 1.61, Si 1.62", "angles_at_X_from_M_degrees": [146], "distances_Å": {"M–X": 1.61}, "Bader_charges": {"M": 3.27, "X": -1.63}, "gap_at_Γ_eV": {"r²SCAN+rVV10": 6.28, "PBE0-D3(BJ)": 8.31}}, "before the top": {"distances_Å": {"M–X": 1.61, "M–Y": 3.53, "Y–H": 1.01, "X–H": 2.05}, "Bader_charges": {"M": 3.27, "X": -1.64, "Y": -1.35, "H": 0.45}, "Y's_neighbours_Å": "H 1.01, H 1.02, H 1.02, Si 2.01", "other_bonds_changed": {"made": {"Si–N(Y)": 1}}, "gap_at_Γ_eV": {"r²SCAN+rVV10": 5.7, "PBE0-D3(BJ)": 7.75}}, "top": {"distances_Å": {"M–X": 2.19, "M–Y": 1.8, "Y–H": 1.36, "X–H": 1.12}, "Bader_charges": {"M": 3.22, "X": -1.5, "Y": -1.54, "H": 0.6}, "gap_at_Γ_eV": {"r²SCAN+rVV10": 5.25, "PBE0-D3(BJ)": 7.19}}, "products": {"distances_Å": {"M–X": 2.48, "M–Y": 1.76, "Y–H": 3.25, "X–H": 0.97}, "Bader_charges": {"M": 3.23, "X": -1.44, "Y": -1.64, "H": 0.64}, "Y's_neighbours_Å": "H 1.02, H 1.03, Si 1.76, Si 2.11", "other_bonds_changed": {"made": {"Si–N(Y)": 1}}, "gap_at_Γ_eV": {"r²SCAN+rVV10": 5.91, "PBE0-D3(BJ)": 7.93}}, "atoms_about_M_at_the_top_Å": "Si(M) 0.00 0.00 0.00; O -0.32 -0.04 -1.59; O 0.00 -1.55 0.52; O -1.37 0.51 0.79; N(Y) 0.96 1.51 0.22; H(H) 1.91 0.75 -0.40; O(X) 2.12 -0.35 -0.45; H 0.50 2.32 -0.19; H 1.23 1.76 1.17; Si -1.10 -2.72 0.34; Si -2.89 0.71 0.33; Si 3.22 -0.61 0.71; O 2.58 -0.75 2.20; O -0.22 3.11 2.35; O 2.26 2.57 -2.57; O 4.19 0.70 0.74; O 3.94 -1.99 0.30", "rates": {"25 °C": {"log10_prefactor_per_s": 15.2, "log10_rate_once_there_per_s": -17.4, "log10_rate_at_1_bar_per_s": -26.0, "its_range_over_the_methods": [-30.5, -26.0], "free_energy_of_reaction_eV": 1.54}, "400 °C": {"log10_prefactor_per_s": 13.9, "log10_rate_once_there_per_s": -0.6, "log10_rate_at_1_bar_per_s": -9.0, "its_range_over_the_methods": [-11.0, -9.0], "free_energy_of_reaction_eV": 2.17}, "900 °C": {"log10_prefactor_per_s": 13.5, "log10_rate_once_there_per_s": 5.2, "log10_rate_at_1_bar_per_s": -3.0, "its_range_over_the_methods": [-4.1, -3.0], "free_energy_of_reaction_eV": 2.96}}}}, {"cell": 2, "atoms_M_and_X": [20, 54], "chosen_for": "low products", "outcome": "The path has one saddle. The barrier counts from another minimum of the molecule's, which lies 0.07 eV under the path's start. With the rest of the film held, the reacting atoms have no unstable vibration at the top, so their softest stands in for it, and any rate is rougher.", "over_the_free_gas_and_the_bare_film_eV": {"before the top": {"r²SCAN+rVV10": -0.44, "r²SCAN": -0.24, "rev-vdW-DF2": -0.41, "PBE0-D3(BJ)": -0.41}, "top": {"r²SCAN+rVV10": 0.68, "r²SCAN": 0.91, "rev-vdW-DF2": 0.74, "PBE0-D3(BJ)": 0.67}, "products": {"r²SCAN+rVV10": -0.44, "r²SCAN": -0.22, "rev-vdW-DF2": -0.25, "PBE0-D3(BJ)": -0.46}}, "barrier_eV": {"r²SCAN+rVV10": 1.12, "r²SCAN": 1.15, "rev-vdW-DF2": 1.14, "PBE0-D3(BJ)": 1.08}, "r²SCAN+rVV10": {"zero-point_energies_to_add_eV": {"before the top": 0.05, "top": 0.09, "products": 0.1}, "bare_film": {"M's_neighbours_Å": "O 1.60, O 1.61, O 1.62, O 1.64", "X's_neighbours_Å": "Si 1.63, Si 1.64", "angles_at_X_from_M_degrees": [143], "distances_Å": {"M–X": 1.64}, "Bader_charges": {"M": 3.26, "X": -1.63}, "gap_at_Γ_eV": {"r²SCAN+rVV10": 6.28, "PBE0-D3(BJ)": 8.31}}, "before the top": {"distances_Å": {"M–X": 1.64, "M–Y": 4.38, "Y–H": 1.02, "X–H": 5.67}, "Bader_charges": {"M": 3.26, "X": -1.63, "Y": -1.2, "H": 0.41}, "Y's_neighbours_Å": "H 1.02, H 1.02, H 1.02", "gap_at_Γ_eV": {"r²SCAN+rVV10": 4.47, "PBE0-D3(BJ)": 6.39}}, "top": {"distances_Å": {"M–X": 2.43, "M–Y": 1.88, "Y–H": 1.06, "X–H": 1.59}, "Bader_charges": {"M": 3.2, "X": -1.56, "Y": -1.51, "H": 0.56}, "gap_at_Γ_eV": {"r²SCAN+rVV10": 4.98, "PBE0-D3(BJ)": 6.92}}, "products": {"distances_Å": {"M–X": 3.35, "M–Y": 1.72, "Y–H": 1.77, "X–H": 0.99}, "Bader_charges": {"M": 3.22, "X": -1.51, "Y": -1.67, "H": 0.67}, "Y's_neighbours_Å": "H 1.01, H 1.01, Si 1.72", "gap_at_Γ_eV": {"r²SCAN+rVV10": 5.51, "PBE0-D3(BJ)": 7.41}}, "atoms_about_M_at_the_top_Å": "Si(M) 0.00 0.00 0.00; O 0.12 -0.90 -1.32; O -0.15 -1.15 1.14; O 1.45 0.74 0.09; N(Y) -1.13 1.23 0.85; H(H) -1.96 1.15 0.19; O(X) -1.97 0.59 -1.30; H -1.36 0.93 1.80; H -0.85 2.20 0.84; Si -1.54 -1.94 1.37; Si 1.67 2.32 0.36; O 0.39 2.97 -0.40; O -2.50 -0.85 2.06; Si -3.09 0.21 -2.34; O -3.19 -1.37 -2.74; O -4.45 0.43 0.87; O -2.95 0.91 -3.80; O -4.59 0.58 -1.79", "rates": {"25 °C": {"log10_prefactor_per_s": 10.1, "log10_rate_once_there_per_s": -8.8, "log10_rate_at_1_bar_per_s": -8.9, "its_range_over_the_methods": [-12.1, -8.4], "free_energy_of_reaction_eV": 0.12}, "400 °C": {"log10_prefactor_per_s": 10.1, "log10_rate_once_there_per_s": 1.7, "log10_rate_at_1_bar_per_s": -1.0, "its_range_over_the_methods": [-2.8, -1.0], "free_energy_of_reaction_eV": 0.75}, "900 °C": {"log10_prefactor_per_s": 10.0, "log10_rate_once_there_per_s": 5.2, "log10_rate_at_1_bar_per_s": 1.6, "its_range_over_the_methods": [0.5, 1.6], "free_energy_of_reaction_eV": 1.54}}}}, {"cell": 2, "atoms_M_and_X": [30, 107], "chosen_for": "being typical", "outcome": "The path has one saddle. The barrier counts from another minimum of the molecule's, which lies 0.37 eV under the path's start.", "over_the_free_gas_and_the_bare_film_eV": {"before the top": {"r²SCAN+rVV10": -0.28, "r²SCAN": -0.01, "rev-vdW-DF2": -0.11, "PBE0-D3(BJ)": -0.2}, "top": {"r²SCAN+rVV10": 1.96, "r²SCAN": 2.23, "rev-vdW-DF2": 1.86, "PBE0-D3(BJ)": 1.99}, "products": {"r²SCAN+rVV10": 1.26, "r²SCAN": 1.52, "rev-vdW-DF2": 1.23, "PBE0-D3(BJ)": 1.31}}, "barrier_eV": {"r²SCAN+rVV10": 2.24, "r²SCAN": 2.23, "rev-vdW-DF2": 1.97, "PBE0-D3(BJ)": 2.18}, "r²SCAN+rVV10": {"zero-point_energies_to_add_eV": {"before the top": 0.11, "top": 0.06, "products": 0.09}, "top's_imaginary_wavenumber_with_the_rest_of_the_film_held_per_cm": 303, "bare_film": {"M's_neighbours_Å": "O 1.60, O 1.61, O 1.61, O 1.62", "X's_neighbours_Å": "Si 1.62, Si 1.62", "angles_at_X_from_M_degrees": [157], "distances_Å": {"M–X": 1.62}, "Bader_charges": {"M": 3.27, "X": -1.65}, "gap_at_Γ_eV": {"r²SCAN+rVV10": 6.28, "PBE0-D3(BJ)": 8.31}}, "before the top": {"distances_Å": {"M–X": 1.62, "M–Y": 3.56, "Y–H": 1.02, "X–H": 3.31}, "Bader_charges": {"M": 3.27, "X": -1.65, "Y": -1.2, "H": 0.42}, "Y's_neighbours_Å": "H 1.02, H 1.02, H 1.02", "gap_at_Γ_eV": {"r²SCAN+rVV10": 4.86, "PBE0-D3(BJ)": 6.76}}, "top": {"distances_Å": {"M–X": 2.54, "M–Y": 1.81, "Y–H": 1.13, "X–H": 1.4}, "Bader_charges": {"M": 3.23, "X": -1.53, "Y": -1.56, "H": 0.57}, "gap_at_Γ_eV": {"r²SCAN+rVV10": 5.04, "PBE0-D3(BJ)": 7.0}}, "products": {"distances_Å": {"M–X": 2.91, "M–Y": 1.69, "Y–H": 3.51, "X–H": 0.97}, "Bader_charges": {"M": 3.24, "X": -1.46, "Y": -1.63, "H": 0.65}, "Y's_neighbours_Å": "H 1.01, H 1.02, Si 1.69", "gap_at_Γ_eV": {"r²SCAN+rVV10": 4.9, "PBE0-D3(BJ)": 6.8}}, "atoms_about_M_at_the_top_Å": "Si(M) 0.00 0.00 0.00; O 0.45 -0.25 1.51; O -0.61 -1.42 -0.39; O 1.30 0.39 -0.88; N(Y) -1.17 1.08 -0.87; H(H) -0.94 1.97 -0.21; H -0.95 1.17 -1.86; H -2.17 0.91 -0.74; O(X) -0.48 2.25 1.08; Si 2.13 1.76 -0.93; O 1.16 3.02 -1.18; Si -1.47 2.73 2.21; O -2.29 1.52 2.95; O -3.65 1.79 0.11; O -2.53 3.75 -1.13; Si -3.38 3.39 0.22; O -2.67 3.68 1.62; O -0.79 3.59 3.37", "rates": {"25 °C": {"log10_prefactor_per_s": 13.2, "log10_rate_once_there_per_s": -24.6, "log10_rate_at_1_bar_per_s": -29.3, "its_range_over_the_methods": [-33.8, -27.5], "free_energy_of_reaction_eV": 1.79}, "400 °C": {"log10_prefactor_per_s": 12.4, "log10_rate_once_there_per_s": -4.3, "log10_rate_at_1_bar_per_s": -10.6, "its_range_over_the_methods": [-12.6, -9.8], "free_energy_of_reaction_eV": 2.38}, "900 °C": {"log10_prefactor_per_s": 12.2, "log10_rate_once_there_per_s": 2.6, "log10_rate_at_1_bar_per_s": -4.1, "its_range_over_the_methods": [-5.2, -3.7], "free_energy_of_reaction_eV": 3.11}}}}, {"cell": 2, "atoms_M_and_X": [33, 102], "chosen_for": "being typical", "outcome": "The path has one saddle. The barrier counts from another minimum of the molecule's, which lies 0.27 eV under the path's start. M and X stay bonded in the products.", "over_the_free_gas_and_the_bare_film_eV": {"before the top": {"r²SCAN+rVV10": -0.28, "r²SCAN": -0.03, "rev-vdW-DF2": -0.18, "PBE0-D3(BJ)": -0.24}, "top": {"r²SCAN+rVV10": 1.76, "r²SCAN": 2.02, "rev-vdW-DF2": 1.71, "PBE0-D3(BJ)": 1.79}, "products": {"r²SCAN+rVV10": 1.33, "r²SCAN": 1.59, "rev-vdW-DF2": 1.36, "PBE0-D3(BJ)": 1.36}}, "barrier_eV": {"r²SCAN+rVV10": 2.04, "r²SCAN": 2.05, "rev-vdW-DF2": 1.89, "PBE0-D3(BJ)": 2.03}, "r²SCAN+rVV10": {"zero-point_energies_to_add_eV": {"before the top": 0.06, "top": 0.03, "products": 0.09}, "top's_imaginary_wavenumber_with_the_rest_of_the_film_held_per_cm": 103, "bare_film": {"M's_neighbours_Å": "O 1.61, O 1.61, O 1.61, O 1.62", "X's_neighbours_Å": "Si 1.61, Si 1.62", "angles_at_X_from_M_degrees": [132], "distances_Å": {"M–X": 1.61}, "Bader_charges": {"M": 3.27, "X": -1.64}, "gap_at_Γ_eV": {"r²SCAN+rVV10": 6.28, "PBE0-D3(BJ)": 8.31}}, "before the top": {"distances_Å": {"M–X": 1.61, "M–Y": 3.51, "Y–H": 1.02, "X–H": 3.98}, "Bader_charges": {"M": 3.27, "X": -1.64, "Y": -1.19, "H": 0.41}, "Y's_neighbours_Å": "H 1.02, H 1.02, H 1.02", "gap_at_Γ_eV": {"r²SCAN+rVV10": 4.67, "PBE0-D3(BJ)": 6.6}}, "top": {"distances_Å": {"M–X": 1.98, "M–Y": 1.81, "Y–H": 1.54, "X–H": 1.05}, "Bader_charges": {"M": 3.24, "X": -1.52, "Y": -1.55, "H": 0.63}, "gap_at_Γ_eV": {"r²SCAN+rVV10": 5.2, "PBE0-D3(BJ)": 7.1}}, "products": {"distances_Å": {"M–X": 2.09, "M–Y": 1.69, "Y–H": 3.36, "X–H": 0.97}, "Bader_charges": {"M": 3.24, "X": -1.48, "Y": -1.65, "H": 0.66}, "Y's_neighbours_Å": "H 1.00, H 1.01, Si 1.69", "gap_at_Γ_eV": {"r²SCAN+rVV10": 4.61, "PBE0-D3(BJ)": 6.48}}, "atoms_about_M_at_the_top_Å": "Si(M) 0.00 0.00 0.00; O 1.54 0.31 -0.47; O -1.20 0.41 -1.06; O -0.36 1.19 1.13; N(Y) 0.12 -1.39 1.15; O(X) 0.11 -1.61 -1.15; H(H) 0.41 -1.99 -0.23; H 0.64 -1.15 2.00; H -0.77 -1.80 1.44; Si -1.39 1.16 2.37; O -2.32 -0.17 2.38; Si -0.95 -2.64 -1.87; O 3.14 -1.39 0.71; O -2.52 -2.25 -1.98; O -0.84 -3.90 -0.87; O -0.26 -2.82 -3.31; O 1.82 -4.09 -0.98; Si 0.46 -4.71 -0.35", "rates": {"25 °C": {"log10_prefactor_per_s": 11.8, "log10_rate_once_there_per_s": -22.7, "log10_rate_at_1_bar_per_s": -25.3, "its_range_over_the_methods": [-29.7, -24.5], "free_energy_of_reaction_eV": 1.87}, "400 °C": {"log10_prefactor_per_s": 11.1, "log10_rate_once_there_per_s": -4.2, "log10_rate_at_1_bar_per_s": -8.7, "its_range_over_the_methods": [-10.6, -8.3], "free_energy_of_reaction_eV": 2.45}, "900 °C": {"log10_prefactor_per_s": 10.9, "log10_rate_once_there_per_s": 2.1, "log10_rate_at_1_bar_per_s": -2.8, "its_range_over_the_methods": [-3.9, -2.6], "free_energy_of_reaction_eV": 3.17}}}}, {"cell": 3, "atoms_M_and_X": [34, 104], "chosen_for": "a low top", "outcome": "The path has one saddle.", "over_the_free_gas_and_the_bare_film_eV": {"before the top": {"r²SCAN+rVV10": -0.56, "r²SCAN": -0.33, "rev-vdW-DF2": -0.53, "PBE0-D3(BJ)": -0.53}, "top": {"r²SCAN+rVV10": 0.49, "r²SCAN": 0.72, "rev-vdW-DF2": 0.42, "PBE0-D3(BJ)": 0.52}, "products": {"r²SCAN+rVV10": -0.12, "r²SCAN": 0.11, "rev-vdW-DF2": -0.1, "PBE0-D3(BJ)": -0.08}}, "barrier_eV": {"r²SCAN+rVV10": 1.04, "r²SCAN": 1.05, "rev-vdW-DF2": 0.95, "PBE0-D3(BJ)": 1.05}, "r²SCAN+rVV10": {"zero-point_energies_to_add_eV": {"before the top": 0.14, "top": 0.08, "products": 0.08}, "top's_imaginary_wavenumber_with_the_rest_of_the_film_held_per_cm": 166, "bare_film": {"M's_neighbours_Å": "O 1.60, O 1.63, O 1.63, O 1.63", "X's_neighbours_Å": "Si 1.63, Si 1.64", "angles_at_X_from_M_degrees": [131], "distances_Å": {"M–X": 1.63}, "Bader_charges": {"M": 3.26, "X": -1.63}, "gap_at_Γ_eV": {"r²SCAN+rVV10": 6.28, "PBE0-D3(BJ)": 8.31}}, "before the top": {"distances_Å": {"M–X": 1.68, "M–Y": 2.04, "Y–H": 1.02, "X–H": 2.47}, "Bader_charges": {"M": 3.26, "X": -1.63, "Y": -1.29, "H": 0.45}, "Y's_neighbours_Å": "H 1.02, H 1.02, H 1.02, Si 2.04", "gap_at_Γ_eV": {"r²SCAN+rVV10": 5.76, "PBE0-D3(BJ)": 7.8}}, "top": {"distances_Å": {"M–X": 2.47, "M–Y": 1.81, "Y–H": 1.08, "X–H": 1.53}, "Bader_charges": {"M": 3.23, "X": -1.54, "Y": -1.5, "H": 0.57}, "gap_at_Γ_eV": {"r²SCAN+rVV10": 4.93, "PBE0-D3(BJ)": 6.9}}, "products": {"distances_Å": {"M–X": 2.89, "M–Y": 1.68, "Y–H": 3.32, "X–H": 0.97}, "Bader_charges": {"M": 3.24, "X": -1.47, "Y": -1.65, "H": 0.66}, "Y's_neighbours_Å": "H 1.01, H 1.01, Si 1.68", "gap_at_Γ_eV": {"r²SCAN+rVV10": 4.69, "PBE0-D3(BJ)": 6.59}}, "atoms_about_M_at_the_top_Å": "Si(M) 0.00 0.00 0.00; O -0.76 1.08 -0.89; O -0.09 0.29 1.58; O -0.79 -1.41 -0.27; N(Y) 1.52 -0.60 -0.79; H(H) 2.08 0.33 -0.74; H 1.98 -1.33 -0.25; H 1.36 -0.97 -1.73; O(X) 1.85 1.63 0.03; Si 2.66 1.68 1.38; O 1.64 1.99 2.64; O 3.36 0.21 1.71; O 3.70 -0.98 -2.73; O 4.75 -0.74 -0.34; O 3.88 2.74 1.49", "rates": {"25 °C": {"log10_prefactor_per_s": 13.5, "log10_rate_once_there_per_s": -4.2, "log10_rate_at_1_bar_per_s": -4.6, "its_range_over_the_methods": [-8.4, -3.4], "free_energy_of_reaction_eV": 0.41}, "400 °C": {"log10_prefactor_per_s": 12.9, "log10_rate_once_there_per_s": 5.1, "log10_rate_at_1_bar_per_s": 0.6, "its_range_over_the_methods": [-1.1, 1.1], "free_energy_of_reaction_eV": 0.99}, "900 °C": {"log10_prefactor_per_s": 12.7, "log10_rate_once_there_per_s": 8.3, "log10_rate_at_1_bar_per_s": 2.5, "its_range_over_the_methods": [1.5, 2.8], "free_energy_of_reaction_eV": 1.71}}}}], "run_times": ["r²SCAN+rVV10 relaxation of the film alone, in VASP, 3 runs (108 atoms): 286 to 429 s each on 16 vCPUs (AMD EPYC, Intel Xeon).", "a search for the reaction's paths with the learned potential PET-MAD and D3(BJ), 3 runs (112 atoms): 3,538 to 4,138 s each on 8 vCPUs (AMD EPYC).", "r²SCAN+rVV10 search for the saddle and its two sides, in VASP, with the learned potential PET-MAD choosing the steps, 6 runs (112 atoms): 1,561 to 2,899 s each on 16 vCPUs (AMD EPYC, Intel Xeon).", "r²SCAN+rVV10 relaxation of the products, in VASP, with the learned potential PET-MAD choosing the steps, 6 runs (112 atoms): 152 to 404 s each on 16 vCPUs (AMD EPYC).", "single points in r²SCAN+rVV10, then rev-vdW-DF2, then r²SCAN, then PBE0-D3(BJ), in VASP, 21 runs (4 to 112 atoms): 165 to 2,028 s each on 16 vCPUs (AMD EPYC, Intel Xeon).", "r²SCAN+rVV10 vibrations of the reacting atoms, by finite differences, in VASP, 24 runs (108 to 112 atoms): 588 to 8,919 s each on 16 vCPUs (AMD EPYC, Intel Xeon).", "r²SCAN+rVV10 single points with no spin, opposed spins and as a triplet, in VASP, 12 runs (112 atoms): 471 to 1,857 s each on 16 vCPUs (AMD EPYC, Intel Xeon).", "r²SCAN+rVV10 relaxation of the film once the gas is taken out, in VASP, with the learned potential PET-MAD choosing the steps, 6 runs (108 atoms): 292 to 802 s each on 16 vCPUs (AMD EPYC).", "r²SCAN+rVV10 relaxation and vibrations of the free gas, in VASP (4 atoms): 650 s on 16 vCPUs (Intel Xeon)."]}